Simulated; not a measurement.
{"formula": "Zr2MnCoIr2Al2", "space_group": "P-4m2", "property": "Bader charges", "method": {"name": "r²SCAN, with Bader's analysis of the density", "program": "our DFT code", "known_error": "In our tests on over 100 crystals, our DFT code's and VASP's mean charges of an element differed by 0.01 e in the median, and by about 0.3 e at most, in perchlorates, where our DFT code's match a calculation with all the electrons."}, "notes": ["Sites are numbered by element in the order of the structure's list, and are given only where an element's atoms differ by 0.05 e or more.", "A Bader charge is not an oxidation state: in a salt it's usually smaller, and in an alloy it also counts how the atoms share the space.", "Our own script averages the atoms' charges, and gives any maximum of the density on a bond between two like atoms of a non-metal or metalloid to those atoms.", "Electrons between the atoms, as in an electride, count as an atom's unless the density has a maximum there.", "The values leave out spin–orbit coupling.", "The remaining notes are on the crystal's structure and ground state.", "r²SCAN puts the magnetic metals Cr, Fe and Co too low in energy beside many of their compounds, so one that has been made can seem unstable, most of all where that element is among its competing phases.", "r²SCAN can give a metal moments that are too large, or that the real one lacks, and can choose the wrong order."], "values": {"mean_charges_e": {"Zr": 1.57, "Mn": 0.09, "Co": -0.52, "Ir": -2.88, "Al": 1.52}, "charges_of_unlike_sites_e": {"Ir1": -2.8, "Ir2": -2.95}, "mean_basin_volumes_Å3": {"Zr": 12.5, "Mn": 14.1, "Co": 14.8, "Ir": 27.4, "Al": 8.0}}, "structure": {"cell": {"a": 4.431, "c": 6.362}, "sites": [["Zr", "2g", 0, 0.5, 0.256], ["Mn", "1a", 0, 0, 0], ["Co", "1c", 0.5, 0.5, 0.5], ["Ir", "1b", 0.5, 0.5, 0], ["Ir", "1d", 0, 0, 0.5], ["Al", "2g", 0, 0.5, 0.7403]], "relaxed_in": "r²SCAN", "starting_structure": "a calculated one from the Open Quantum Materials Database"}, "ground_state": {"method": "r²SCAN", "program": "our DFT code", "energy_above_hull_meV_per_atom": 57, "magnetic_order": "ferrimagnetic"}, "run_times": {"this_property": ["Our DFT code, r²SCAN single point with Bader charges (8 atoms, 720 k-points, spin-polarised): 1.8 min on 4 vCPUs (AMD EPYC)."]}}